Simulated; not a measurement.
{"formula": "C2H6N4O4PRb", "space_group": "Fdd2", "property": "Pockels effect", "method": {"name": "r²SCAN perturbation theory for χ⁽²⁾, the Raman tensors and the Born charges, and r²SCAN+rVV10 finite displacements for the vibrations at Γ, in a clamped cell at 0 K and at low optical frequency", "program": "The DFT code, with our own scripts for combining those by Veithen, Gonze and Ghosez's formula", "known_error": "In our tests on ten bulk crystals with gaps over 1.5 eV in r²SCAN, a main entry was typically 16% from the measured one and 0.6 to 1.3 times it, but three or four times off against films of AlN and GaN, and other entries were rougher."}, "notes": ["r is in Voigt's notation, with x, y and z along a, b and c. Symmetry gives the entries that aren't listed, and all change sign in the inverted crystal.", "Each largest value is over all polarisations of the light and directions of the field. The field's sense, which isn't given, is the one that makes r positive, and its parts' signs follow that.", "A field E changes the refractive index n by −n³rE/2.", "The groups that contain hydrogen are held in one orientation here. In a real crystal such groups often turn or are disordered, which can average their share of the effect away.", "A direction in square brackets is a lattice vector's.", "The remaining notes are on the crystal's structure and ground state.", "The gap in r²SCAN+rVV10 is typically 20 to 30% too narrow, by our tests."], "structure": {"cell": {"a": 10.609, "b": 12.538, "c": 11.061}, "sites": [["Rb", "8a", 0, 0, -0.0008], ["C", "16b", 0.0845, 0.1375, 0.7157], ["P", "8a", 0, 0, 0.3196], ["O", "16b", 0.0129, 0.3608, 0.2801], ["O", "16b", 0.0295, 0.1008, 0.253], ["N", "16b", 0.0984, 0.2978, 0.9512], ["N", "16b", 0.1247, 0.229, 0.6607], ["H", "16b", 0.0312, 0.2929, 0.8866], ["H", "16b", 0.0715, 0.2941, 0.6839], ["H", "16b", 0.1113, 0.4792, 0.2317]], "relaxed_in": "r²SCAN+rVV10", "starting_structure": "a calculated one from the Materials Project"}, "values": {"largest_r_pm_per_V": 1.54, "largest_n3r_pm_per_V": 6.34, "largest_n3r_over_the_permittivity_along_the_field_pm_per_V": 1.3, "of_the_largest_r": {"light_polarised": "along [011]", "field": "at θ = 76° from z and φ = 90° from x", "electrons_part_pm_per_V": 0.71, "ions_part_pm_per_V": 0.83, "clamped_permittivity_along_the_field": 5.42, "vibrations_that_give_most": [{"frequency_cm-1": 115, "part_pm_per_V": 0.49, "kinetic_energy": "41% on N, 20% on Rb and 18% on O"}, {"frequency_cm-1": 148, "part_pm_per_V": 0.36, "kinetic_energy": "85% on N"}, {"frequency_cm-1": 67, "part_pm_per_V": -0.35, "kinetic_energy": "48% on Rb, 20% on N and 16% on O"}]}, "of_the_largest_n3r_over_the_permittivity": {"light_polarised": "at θ = 59° from z and φ = 0° from x", "field": "along [101]", "refractive_index": 1.577, "r_pm_per_V": 1.5, "electrons_part_pm_per_V": 0.63, "ions_part_pm_per_V": 0.88, "clamped_permittivity_along_the_field": 4.53, "vibrations_that_give_most": [{"frequency_cm-1": 170, "part_pm_per_V": 0.36, "kinetic_energy": "54% on N and 34% on O"}, {"frequency_cm-1": 158, "part_pm_per_V": 0.26, "kinetic_energy": "62% on N and 27% on O"}]}, "r_pm_per_V": {"r42": 1.51, "r51": -1.31, "r13": -1.3, "r23": 0.71, "r33": -0.08}, "electrons_parts_pm_per_V": {"r42": 0.66, "r51": -0.56, "r13": -0.52, "r23": 0.57, "r33": -0.03}, "ions_parts_pm_per_V": {"r42": 0.85, "r51": -0.75, "r13": -0.78, "r23": 0.14, "r33": -0.05}, "refractive_indices_for_light_polarised": {"along a": 1.591, "along b": 1.657, "along c": 1.537}}, "ground_state": {"method": "r²SCAN+rVV10", "program": "dft", "energy_above_hull_meV_per_atom": 21, "magnetic_order": "none"}, "notes_on_the_results": {"notes": ["The electrons' response keeps r²SCAN's own gap, which is about 6.0 eV on its k-mesh, though a mesh can miss the band edges. The cell is clamped, as above its acoustic resonances, so the part that a piezoelectric strain adds is left out.", "An assumed error of 0.06 eV/Å² in the force constants could change the largest r by about 0.22 pm/V.", "The product n³r is largest for about the same light and field as r."]}, "run_times": {"this_property": ["r²SCAN DFPT Raman tensors and χ⁽²⁾ with their ground state (36 atoms, 2×2×2 k-mesh, 3×3×3 k-mesh for the density and further k-points of its own for the field's response): 50 s on 16 vCPUs (AMD EPYC).", "r²SCAN+rVV10 finite-difference Γ-point phonons with their ground state (36 atoms, 3×3×3 k-mesh): 3.8 min on 16 vCPUs (AMD EPYC).", "r²SCAN DFPT permittivity and Born charges with their ground state (36 atoms, 3×3×3 k-mesh, further k-points of its own for the field's response): 16 s on 16 vCPUs (AMD EPYC).", "Together these used 78 vCPU-minutes."]}}